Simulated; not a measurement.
{"formula": "Sc3Mg2Pd3", "space_group": "P6_3/mcm", "property": "plasma frequency and Fermi velocity", "method": {"name": "r²SCAN", "program": "The DFT code and BoltzTraP2 26.3.1", "known_error": "In our tests on 28 metals, its plasma frequencies missed the measured ones by 13% in the median and were mostly too high, most of all in the magnets Fe and FeSn, at 1.7 and 2.6 times the measured."}, "notes": ["BoltzTraP2 interpolated the bands from 7072 irreducible k-points. The sums over the Fermi surface are at 300 K, without spin–orbit coupling. The plasma frequency is Drude's, unscreened. All electrons are taken to have one mean free path λ, which isn't calculated. Correlations that make electrons heavier are left out."], "values": {"plasma_frequency_eV": 2.94, "rms_fermi_velocity_1e5_m_per_s": 2.62, "resistivity_times_mean_free_path_1e-16_ohm_m2": 16.6, "lowest_plasma_frequency_eV": 2.82, "highest_plasma_frequency_eV": 3.17, "resistivity_times_mean_free_path_along_best_axis_1e-16_ohm_m2": 13.8, "resistivity_times_mean_free_path_along_worst_axis_1e-16_ohm_m2": 18.5}, "structure": {"cell": {"a": 7.931, "c": 5.509}, "sites": [["Sc", "6g", 0.2508, 0, 0.25], ["Mg", "4d", "1/3", "2/3", 0], ["Pd", "6g", 0.6026, 0, 0.25]], "relaxed_in": "r²SCAN", "starting_structure": "a calculated one from the Alexandria database"}, "ground_state": {"method": "r²SCAN", "program": "dft", "energy_above_hull_meV_per_atom": 1, "magnetic_order": "none"}, "notes_on_the_results": {"notes": ["The plasma frequency is 2.82 eV in the ab plane and 3.17 along c, with a root mean square of 2.94. On their own k-mesh, these sums have 0.90 states per eV and atom at the Fermi level.", "The resistivity times λ is 18.5 × 10⁻¹⁶ Ω m² in the ab plane and 13.8 along c, with a harmonic mean of 16.6."]}, "run_times": {"this_property": ["r²SCAN single point with band energies, 24 runs (16 atoms, 175 k-points): from 6 s (bands at 35 k-points) to 99 s (bands at 864 k-points) on 16 vCPUs, summing to 12 min.", "BoltzTraP2, band interpolation and Boltzmann transport, 6 runs (16 atoms): from 3 s (10 bands, 35 irreducible k-points) to 65 s (10 bands, 2,592 irreducible k-points) on 4 vCPUs (AMD EPYC), summing to 88 s.", "BoltzTraP2, band interpolation and Boltzmann transport (16 atoms, 10 bands, 7,072 irreducible k-points): 5.1 min on 32 vCPUs (Intel Xeon).", "Together these used 6.1 vCPU-hours."]}}